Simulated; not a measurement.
{"formula": "SrZr(PO4)2", "space_group": "C2/m", "property": "relaxed structure and formation energy", "method": {"name": "r²SCAN", "program": "our DFT code", "known_error": "On oxides and halides in our tests, it missed measured formation enthalpies by 0.07 eV per atom and volumes by 1% on average. Its competing phases and elements may have used any of our builds. Put on one zero, their energies agreed within 0.13 meV per atom in nine of ten, but about one magnetic run in fifty ended in another state."}, "notes": ["A learned potential took the relaxation's first steps, and DFT finished it. No distortion of lower symmetry was looked for, except any that an order of spins or orbitals brings, so the crystal may be unstable against one.", "The hull is built from a list of measured and predicted phases of these elements, in the same method. Most of those were relaxed by a learned potential and then loosely by DFT, which in a few left the potential's cell as it was.", "In our tests the cohesive energies of 22 transition metals missed by 0.4 eV per atom on average, and a compound carries its elements' errors in proportion.", "A label such as O1 counts that element's sites, in the structure's order.", "The gap in r²SCAN is typically 20 to 30% too narrow, by our tests."], "values": {"formation_energy_eV_per_atom": -3.055, "energy_above_hull_meV_per_atom": 10, "cohesive_energy_eV_per_atom": 6.14, "band_gap_eV": 4.71, "gap_is_direct": true, "least_direct_gap_eV": 4.71, "density_g_per_cm3": 3.65, "volume_Å3_per_atom": 13.98, "magnetic_order": "none", "dimensions_of_bonding": 3, "is_polar": false, "nearest_neighbours_Å": {"P–O": 1.5, "Zr–O": 2.03, "Sr–O": 2.59}, "neighbours": {"Sr": "10 O (2 at 2.59, 4 at 2.64 and 4 at 3.21 Å) [2 more O at 3.82 Å]", "Zr": "6 O (2 at 2.03 and 4 at 2.11 Å) [ZrO₆ octahedron, angles 84 to 96°]", "P": "4 O (1 at 1.50, 1 at 1.54 and 2 at 1.56 Å)", "O1": "1 P at 1.54 Å and 1 Zr at 2.03 Å (P–O–Zr 148°)", "O2": "1 P at 1.50 Å and 3 Sr (1 at 2.59 and 2 at 3.21 Å)", "O3": "1 P at 1.56 Å, 1 Zr at 2.11 Å (P–O–Zr 136°) and 1 Sr at 2.64 Å"}, "shortest_distances_of_other_pairs_Å": {"Sr–P": 3.52, "Sr–Zr": 3.78}, "lowest_mixture_of_other_formulas": [{"formula": "SrZr4(PO4)6", "space_group": "R-3", "share_of_atoms": 0.729, "formation_energy_eV_per_atom": -3.03, "structure_is_from": "the Materials Project"}, {"formula": "Sr3(PO4)2", "space_group": "R-3m", "share_of_atoms": 0.271, "formation_energy_eV_per_atom": -3.162, "structure_is_from": "the Materials Project"}], "energy_above_that_mixture_meV_per_atom": 10}, "structure": {"cell": {"a": 8.324, "b": 5.339, "c": 7.554, "beta": 92.3}, "sites": [["Sr", "2a", 0, 0, 0], ["Zr", "2c", 0, 0, 0.5], ["P", "4i", 0.3639, 0, 0.7294], ["O", "4i", 0.2366, 0, 0.5765], ["O", "4i", 0.2974, 0, 0.9116], ["O", "8j", 0.0303, 0.2633, 0.2958]], "relaxed_in": "r²SCAN", "before_relaxation": {"source": "a calculated one from the Open Quantum Materials Database", "space_group": "C2/m", "cell": {"a": 8.324, "b": 5.305, "c": 7.556, "beta": 92.81}, "sites": [["Sr", "2a", 0, 0, 0], ["Zr", "2c", 0, 0, 0.5], ["P", "4i", 0.3652, 0, 0.7354], ["O", "4i", 0.2379, 0, 0.5798], ["O", "4i", 0.3005, 0, 0.9189], ["O", "8j", 0.0282, 0.2615, 0.2911]]}}, "repeats": [{"of": "relaxation and ground state", "report": ["VASP relaxed SrZr(PO₄)₂ again in r²SCAN, from our DFT code's structure but with its own starting spins, with VASP's own PAW files and energies of the elements. Our DFT code's values are in brackets.", "It has space group C2/m, with a = 8.325 Å (8.324 Å), b = 5.335 Å (5.339 Å), c = 7.553 Å (7.554 Å), β = 92.32° (92.30°), and no atom shifted by more than 0.004 Å within the cell.", "Formation energy: −3.061 eV per atom (−3.055).", "Volume: 13.97 Å³ per atom (13.98).", "Gap: 4.69 eV (4.71)."], "run_times": {"this_calculation": ["The learned potential PET-OMat, finite-difference Hessian to precondition DFT's relaxation (12 atoms): 8 s on 4 vCPUs (AMD EPYC)."]}}], "notes_on_the_results": {"notes": ["Through its 10 O, Sr shares edges with 6 Sr, 2 Zr and 4 P, and corners with 2 P. Through its 6 O, Zr shares edges with 2 Sr, and corners with 6 P. Through its 4 O, P shares edges with 2 Sr, and corners with 1 Sr and 3 Zr.", "The formation energy is relative to fcc Sr (ferromagnetic in r²SCAN, unlike the real metal; the moments lower that metal by about 8 meV per Sr atom), ω-Zr (lower in r²SCAN than its usual form), black P (measured enthalpies usually start from red P or else from white P, which lies higher) and O₂ molecules.", "Another structure of this formula, one from the Materials Project in space group P-1, lies 6 meV per atom below the crystal. That structure has a formation energy of −3.061 eV per atom and 13.1 Å³ per atom, and is listed with 24 atoms in its primitive cell. On its own mesh of k-points, that structure's gap is 4.9 eV in r²SCAN. The Materials Project or the COD lists a sample in that space group.", "No moments survive from a start with parallel spins.", "The band gap is direct, at the zone-boundary point k = (1, 0, 0). Here k is in the reciprocal axes of the conventional cell."]}, "run_times": {"relaxation_and_ground_state": ["The learned potential PET-MAD, first guess at the structure, which DFT may not use (12 atoms): 16 s on 4 vCPUs (AMD EPYC).", "Our DFT code, r²SCAN single point, 2 runs (12 atoms): 13 s (48 k-points, spin-polarised) and 17 s (240 k-points) on 4 vCPUs (AMD EPYC).", "Our DFT code, r²SCAN relaxation (12 atoms, 48 k-points, 5 steps): 15 s on 4 vCPUs (AMD EPYC).", "Our DFT code, r²SCAN single point with band energies (12 atoms, 48 k-points, bands at 129 k-points): 8 s on 16 vCPUs (AMD EPYC).", "Our DFT code, r²SCAN single point with band energies (12 atoms, 48 k-points, bands at 31 k-points): 10 s on 4 vCPUs (AMD EPYC).", "Together these used 6.9 vCPU-minutes."]}}